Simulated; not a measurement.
{"molecule": "NbF5", "what": "How niobium pentafluoride ionises, takes up an electron and breaks into ions, in the gas", "formula": "F5Nb", "about": "Each species is calculated as one molecule in vacuum, in its lowest form found. Molecules are chosen to fill series, and some have never been made.", "series": ["The ions of MF5, in the gas", "The ions of NbF4X, in the gas", "The ions of NbX5, in the gas", "The ions of NbFₙ, in the gas", "The ions of NbF₅₋ₙClₙ, in the gas", "Ions by the loss of F from MF5, in the gas", "Ions by the loss of F from NbF4X, in the gas", "Ions by the loss of X from NbF4X, in the gas", "Ions by the loss of X from NbX5, in the gas", "Ions by the loss of F from NbFₙ, in the gas", "Ions by the loss of F from NbF₅₋ₙClₙ, in the gas"], "method": {"program": "PySCF 2.15.1, with density fitting. Our own code converges most of its orbitals, by direct minimisation, moves the atoms, and does some of its sums in a faster order.", "structures": "Relaxed in ωB97X-D3(BJ) and def2-TZVP (def2-SVP on C and H past 12 atoms), with core potentials beyond Kr, and with diffuse s and p functions for an anion. Differences of its forces gave the harmonic vibrations. Hirshfeld's charges and spins rest on spherical, spin-restricted Hartree–Fock atoms in their ground configurations, with fractional fillings.", "search": "A neutral's shapes, conformers and spins were searched with the learned potential OrbMol-v2, and then with DFT. Each ion was relaxed in its likely spins, first in def2-SVP, from the neutral's structure, from forms that the potential proposed and, with up to 8 atoms, from stretched and bent ones. It's the lowest form that any start reached, even if its bonds changed. Other isomers weren't searched for, and may lie lower.", "energies": "Differences of single points on those structures, with all electrons and scalar relativity (X2C), in x2c-TZVPPall with diffuse s, p and d functions (on H, x2c-TZVPall with a diffuse s). Each electronic state is the lowest found in ωB97X-D3(BJ), and the other methods start from it. Open shells are unrestricted, and so is a singlet where that was found to lower it. The main method is ωB97M-V, whose VV10 term is added after convergence, and B2GP-PLYP is a double hybrid. Each species has the spin that is lowest in ωB97M-V, unless all three other functionals put another lower. PBE0, and r²SCAN more so, tend to spread a hole or an extra electron too widely, which makes such ions too stable. An anion counts only if it holds its electron, in ωB97M-V and at its own structure, since the energy of one that doesn't depends on the basis.", "CCSD(T)": "On BHandHLYP's determinant of the same state, in x2c-QZVPPall with diffuse s to f functions (on H, x2c-TZVPPall with diffuse s and p). The empty orbitals are cut to the natural ones with fillings over about 10⁻⁴, and MP2 adds the rest. The valence is correlated, with the outer core of groups 1 to 12 and the filled d shell of groups 13 and 14. It isn't extrapolated to a complete basis.", "shared_terms": "Every method's value includes the same spin–orbit shift, from two-component X2C with Boettger's screening, in a split-valence basis, with 30% exact and 70% non-collinear Slater exchange, whose spin part is scaled where a transition metal's spin would otherwise change. In tests that scaling itself lowered a state by up to 0.14 eV (2% of an ionisation energy), and which states had it isn't recorded. The shift can also miss much of a degenerate level's lowering, which matters most in small radicals of heavy metals. Adiabatic values and thresholds are for 0 K, with the same unscaled zero-point energies. Vertical ones have none. An affinity is positive where the anion lies below the neutral.", "neutrals_whose_search_was_refined_in_PBE0-D3(BJ)_in_dft": ["NbF5", "NbF4"]}, "checks_against_measurements": ["On 24 measured vertical ionisation energies of transition metals' compounds (d⁰ and d¹⁰ halides and oxides, metallocenes and two carbonyls), ωB97M-V is off by a mean of 0.22 eV (2.3%), which passes the limit of 5% that was set beforehand, as do its trends. It had no case like this one, so this counts as unchecked.", "On 23 measured adiabatic ionisation energies of transition metals' compounds (small oxides, carbonyls, Cp compounds and three monofluorides), ωB97M-V is off by a mean of 0.22 eV (2.9%), which passes the limit of 5% that was set beforehand, as do its trends. It had no case like this one, so this counts as unchecked.", "On 36 measured adiabatic electron affinities of transition metals' compounds (mostly oxides and carbonyls, with only two halides), ωB97M-V is off by a mean of 0.20 eV (9.8%), which passes the limit of 12% that was set beforehand, as do its trends. It had no case like this one, so this counts as unchecked.", "On 14 measured vertical detachment energies (two thirds of them of metal halides' closed-shell anions), ωB97M-V is off by a mean of 0.13 eV (2.7%), but that is too few to judge. It gave no value for 1 more. Its mean signed error is -2.0%, and its largest is 0.22 eV. Its differences between related molecules are 17% off, and 5 of the 5 that are clearly not zero have the right sign. The other methods' mean errors are PBE0-D3(BJ) 11.1% on 14, r²SCAN-D4 15.0% on 14, B2GP-PLYP-D3(BJ) 5.4% on 14, CCSD(T) 1.2% on 14.", "On 16 measured thresholds of dissociative ionisation (of halomethanes, three hydrides and three carbonyls), ωB97M-V is off by a mean of 0.25 eV (2.1%), which passes the limit of 3% that was set beforehand, as do its trends. It had no case like this one, so this counts as unchecked.", "Vertical affinities and the other thresholds have no check of their own."], "check_of_the_search": "120 of these molecules, of up to 25 atoms, were drawn at random and calculated again from other starts, with twice the search. Of 63 main-group ones, 59 kept their ionisation energies and adiabatic affinity within 0.05 eV (about 0.5% of an ionisation energy), and in 1 a value changed by over 0.2 eV or only one search found the ion. Of 57 with a transition metal, 54 kept their ionisation energies and adiabatic affinity within 0.05 eV (about 0.5% of an ionisation energy), and in none a value changed by over 0.2 eV or only one search found the ion.", "check_in_a_second_code": "Psi4 1.11 repeated ωB97M-V's single points for 56 small molecules drawn at random, from its own first guess and with no search for the electronic state. Of 99 adiabatic ionisation energies and affinities, 88 agree within 0.02 eV (about 0.2% of an ionisation energy, or 1% of an affinity), and 9 differ by over 0.1 eV. In 8 of those Psi4's total energies are the higher, as they would be if it stopped in a higher state. The median difference is 0.3 meV. ", "ionisation": {"vertical_ionisation_energy": {"eV": {"ωB97M-V": 15.08, "PBE0-D3(BJ)": 14.58, "r²SCAN-D4": 13.97, "B2GP-PLYP-D3(BJ)": 15.28, "CCSD(T)": 15.27}, "agreement": "They agree on its sign, and span 1.31 eV (9% of ωB97M-V's).", "of_which_eV": {"spin–orbit": 0.0}}, "adiabatic_ionisation_energy": {"eV": {"ωB97M-V": 13.22, "PBE0-D3(BJ)": 13.14, "r²SCAN-D4": 13.21, "B2GP-PLYP-D3(BJ)": 13.23, "CCSD(T)": 13.28}, "agreement": "They agree on its sign, and span 0.14 eV (1% of ωB97M-V's).", "of_which_eV": {"zero-point": -0.03, "spin–orbit": 0.0}}, "the_ion's_relaxation_from_the_neutral's_structure_in_ωB97M-V_eV": -1.83, "the_orbital_that_is_emptied_in_ωB97M-V": {"percent_on": {"F 2p": 99}, "rms_radius_Å": 1.6, "without_that_electron_it_is_a": "doublet"}}, "attachment": {"vertical_electron_affinity": {"eV": {"ωB97M-V": 1.21, "PBE0-D3(BJ)": 1.13, "r²SCAN-D4": 0.81, "B2GP-PLYP-D3(BJ)": 1.11, "CCSD(T)": 1.18}, "agreement": "They agree on its sign, and span 0.40 eV (33% of ωB97M-V's).", "of_which_eV": {"spin–orbit": 0.04}}, "adiabatic_electron_affinity": {"eV": {"ωB97M-V": 1.96, "PBE0-D3(BJ)": 1.8, "r²SCAN-D4": 1.54, "B2GP-PLYP-D3(BJ)": 1.85, "CCSD(T)": 1.9}, "agreement": "They agree on its sign, and span 0.42 eV (21% of ωB97M-V's).", "of_which_eV": {"zero-point": 0.06, "spin–orbit": 0.01}}, "anion's_vertical_detachment_energy": {"eV": {"ωB97M-V": 2.66, "PBE0-D3(BJ)": 2.53, "r²SCAN-D4": 2.1, "B2GP-PLYP-D3(BJ)": 2.49, "CCSD(T)": 2.58}, "agreement": "They agree on its sign, and span 0.56 eV (21% of ωB97M-V's).", "of_which_eV": {"spin–orbit": 0.01}}, "the_ion's_relaxation_from_the_neutral's_structure_in_ωB97M-V_eV": -0.72, "the_extra_electron's_orbital_in_the_relaxed_anion_in_ωB97M-V": {"percent_on": {"Nb 4d": 68, "F 2p": 22, "beyond the free atoms' filled and partly filled shells": 10}, "rms_radius_Å": 1.3, "without_that_electron_it_is_a": "singlet"}}, "breaking": {"a_threshold_is": "The least energy that an electron has to bring, for two parts at rest in their lowest forms. An ion can appear later than that, since no barrier or rate of breaking is calculated, and attachment happens only at the molecule's resonances, which aren't calculated either. A negative threshold means that the step gives out energy. To break a bond into neutrals or an ion pair, an electron usually has to excite the molecule first, which can take several eV more than the energy given. Only the breaks that are listed were calculated, and another, such as one within a ligand or the loss of H2 or HX, may need less.", "breaks": [{"parts": [{"species": "NbF4", "name": "niobium tetrafluoride", "spins": {"NbF4": "doublet", "NbF4⁺": "singlet", "NbF4⁻": "singlet"}, "in_ωB97M-V_eV": {"adiabatic ionisation energy": 8.25, "adiabatic electron affinity": 1.66}}, {"species": "F", "name": "fluorine atom", "spins": {"F": "doublet", "F⁺": "triplet", "F⁻": "singlet"}, "in_ωB97M-V_eV": {"adiabatic ionisation energy": 17.43, "adiabatic electron affinity": 3.34}}], "thresholds": [{"bond dissociation energy at 0 K": "NbF5 → NbF4 + F", "eV": {"ωB97M-V": 5.23, "PBE0-D3(BJ)": 5.18, "r²SCAN-D4": 5.52, "B2GP-PLYP-D3(BJ)": 5.3, "CCSD(T)": 5.32}, "agreement": "They agree on its sign, and span 0.34 eV (7% of ωB97M-V's).", "of_which_eV": {"zero-point": -0.09, "spin–orbit": 0.0}}, {"dissociative ionisation": "e⁻ + NbF5 → NbF4⁺ + F + 2 e⁻", "eV": {"ωB97M-V": 13.48, "PBE0-D3(BJ)": 13.37, "r²SCAN-D4": 13.52, "B2GP-PLYP-D3(BJ)": 13.47, "CCSD(T)": 13.52}, "agreement": "They agree on its sign, and span 0.15 eV (1% of ωB97M-V's).", "of_which_eV": {"zero-point": -0.04, "spin–orbit": 0.0}, "dissociation_energy_of_NbF5⁺_into_these_in_ωB97M-V_eV": 0.26}, {"dissociative ionisation": "e⁻ + NbF5 → NbF4 + F⁺ + 2 e⁻", "eV": {"ωB97M-V": 22.66, "PBE0-D3(BJ)": 22.61, "r²SCAN-D4": 23.04, "B2GP-PLYP-D3(BJ)": 22.67, "CCSD(T)": 22.65}, "agreement": "They agree on its sign, and span 0.43 eV (2% of ωB97M-V's).", "of_which_eV": {"zero-point": -0.09, "spin–orbit": 0.0}, "dissociation_energy_of_NbF5⁺_into_these_in_ωB97M-V_eV": 9.44}, {"dissociative attachment": "e⁻ + NbF5 → NbF4⁻ + F", "eV": {"ωB97M-V": 3.57, "PBE0-D3(BJ)": 3.81, "r²SCAN-D4": 4.19, "B2GP-PLYP-D3(BJ)": 3.72, "CCSD(T)": 3.6}, "agreement": "They agree on its sign, and span 0.62 eV (17% of ωB97M-V's).", "of_which_eV": {"zero-point": -0.12, "spin–orbit": -0.01}, "dissociation_energy_of_NbF5⁻_into_these_in_ωB97M-V_eV": 5.53}, {"dissociative attachment": "e⁻ + NbF5 → NbF4 + F⁻", "eV": {"ωB97M-V": 1.9, "PBE0-D3(BJ)": 1.96, "r²SCAN-D4": 2.23, "B2GP-PLYP-D3(BJ)": 1.95, "CCSD(T)": 1.98}, "agreement": "They agree on its sign, and span 0.33 eV (17% of ωB97M-V's).", "of_which_eV": {"zero-point": -0.09, "spin–orbit": 0.0}, "dissociation_energy_of_NbF5⁻_into_these_in_ωB97M-V_eV": 3.85}, {"ion pair": "e⁻ + NbF5 → NbF4⁺ + F⁻ + e⁻", "eV": {"ωB97M-V": 10.15, "PBE0-D3(BJ)": 10.15, "r²SCAN-D4": 10.23, "B2GP-PLYP-D3(BJ)": 10.11, "CCSD(T)": 10.18}, "agreement": "They agree on its sign, and span 0.12 eV (1% of ωB97M-V's).", "of_which_eV": {"zero-point": -0.04, "spin–orbit": 0.0}}]}], "notes": ["In ωB97M-V the lowest dissociative ionisation here is e⁻ + NbF5 → NbF4⁺ + F + 2 e⁻, at 13.48 eV. It's the lowest in the other methods too.", "In ωB97M-V the lowest dissociative attachment here is e⁻ + NbF5 → NbF4 + F⁻, at 1.90 eV. It's the lowest in the other methods too."]}, "structures": [{"species": "NbF5", "spin": "singlet", "in_ωB97X-D3(BJ)": {"parts": [{"part": "Nb", "count": 1, "Hirshfeld_charge_e": 1.16}, {"part": "F", "count": 2, "distances_Å": {"Nb–F": 1.867}, "Hirshfeld_charge_e": -0.26}, {"part": "F", "count": 3, "distances_Å": {"Nb–F": 1.834}, "Hirshfeld_charge_e": -0.22}], "angles_degrees": {"F–Nb–F": [90, 120, 180]}, "zero_point_energy_eV": 0.313, "harmonic_wavenumbers_cm⁻¹": "96 104 223 225 259 282 282 635 706 743 747 749", "atoms_Å": "Nb 0.000 0.000 0.000; F -0.649 0.681 1.613; F 0.653 -0.677 -1.613; F -0.357 -1.705 0.572; F 1.633 0.761 0.340; F -1.280 0.944 -0.912"}}, {"species": "NbF5⁺", "spin": "doublet", "⟨S²⟩_in_ωB97M-V": 0.75, "starts_relaxed": {"by the learned potential": 18, "by DFT": 8}, "in_ωB97X-D3(BJ)": {"parts": [{"part": "Nb", "count": 1, "Hirshfeld_charge_e": 1.35, "Hirshfeld_spin": 0.01}, {"part": "F", "count": 4, "distances_Å": {"Nb–F": 1.784}, "Hirshfeld_charge_e": -0.11, "Hirshfeld_spin": 0.0}, {"part": "F", "count": 1, "distances_Å": {"Nb–F": 2.65}, "Hirshfeld_charge_e": 0.15, "Hirshfeld_spin": 0.99}], "angles_degrees": {"F–Nb–F": [71, 75, 76, 106, 112, 113, 177]}, "zero_point_energy_eV": 0.286, "harmonic_wavenumbers_cm⁻¹": "56 100 129 196 203 213 219 220 801 826 828 830", "atoms_Å": "Nb 0.000 0.000 0.000; F -0.683 0.676 1.502; F 0.987 -1.140 -2.179; F -0.411 -1.745 0.023; F 1.760 0.318 0.076; F -0.791 0.889 -1.336"}}, {"species": "NbF5⁻", "spin": "doublet", "⟨S²⟩_in_ωB97M-V": 0.75, "starts_relaxed": {"by the learned potential": 18, "by DFT": 7}, "in_ωB97X-D3(BJ)": {"parts": [{"part": "Nb", "count": 1, "Hirshfeld_charge_e": 0.79, "Hirshfeld_spin": 0.83}, {"part": "F", "count": 2, "distances_Å": {"Nb–F": 1.984}, "Hirshfeld_charge_e": -0.4, "Hirshfeld_spin": 0.06}, {"part": "F", "count": 2, "distances_Å": {"Nb–F": 1.915}, "Hirshfeld_charge_e": -0.34, "Hirshfeld_spin": 0.03}, {"part": "F", "count": 1, "distances_Å": {"Nb–F": 1.892}, "Hirshfeld_charge_e": -0.31, "Hirshfeld_spin": 0.0}], "angles_degrees": {"F–Nb–F": [89, 91, 108, 126, 178]}, "zero_point_energy_eV": 0.249, "harmonic_wavenumbers_cm⁻¹": "69 109 133 184 199 201 252 512 525 549 634 646", "atoms_Å": "Nb 0.000 0.000 0.000; F -0.788 0.813 1.630; F 0.758 -0.749 -1.674; F -0.952 -1.630 0.325; F 1.703 -0.144 0.866; F -0.626 1.483 -0.994"}}], "run_times": ["ωB97X-D3(BJ) relaxations of a neutral species, with its vibrations, and its single points in four functionals and with spin–orbit coupling, and its ions at that structure, its Hartree–Fock orbitals and its dipole in small fields, in PySCF, 3 runs (1 to 6 atoms): 14 to 707 s each on 4 vCPUs (AMD EPYC).", "CCSD(T) in a quadruple-zeta basis, in PySCF, 6 runs (6 atoms): 210 to 1,805 s each on 32 vCPUs (AMD EPYC, Intel Xeon).", "search over the ions' shapes, conformers and spins, with the learned potential OrbMol-v2, 2 runs (5 to 6 atoms): 22 to 28 s each on 4 vCPUs (AMD EPYC, Intel Xeon).", "ωB97X-D3(BJ) relaxations of a cation, with its vibrations, and its single points in four functionals and with spin–orbit coupling, in PySCF, 3 runs (1 to 6 atoms): 10 to 1,369 s each on 4 vCPUs (AMD EPYC).", "ωB97X-D3(BJ) relaxations of an anion, with its vibrations, and its single points in four functionals and with spin–orbit coupling, in PySCF, 3 runs (1 to 6 atoms): 13 to 918 s each on 4 vCPUs (AMD EPYC).", "CCSD(T) in a quadruple-zeta basis, in PySCF, 6 runs (5 atoms): 84 to 1,215 s each on 16 vCPUs (AMD EPYC, Intel Xeon).", "CCSD(T) in a quadruple-zeta basis, in PySCF, 3 runs (1 atoms): 7 to 8 s each on 4 vCPUs (AMD EPYC)."]}